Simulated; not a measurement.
{"formula": "Ba4YbMn3O12", "space_group": "R-3m", "property": "orbital make-up of the electronic states", "method": {"name": "r²SCAN+U (U = 1.7 eV on Mn), with Löwdin's projections of the states", "program": "our DFT code", "known_error": "In our tests on eleven compounds of Cr to Ni, VASP's U, which acts on other orbitals than our DFT code's, gave the d states 1 to 9 points more of the valence edge, in one made the lowest empty state another band's, and moved the d states' centre up by up to 0.4 eV and the anion's p down by up to 0.6 in the five where those were compared, while another choice of orbitals often changes a share by 10 to 60% of itself."}, "notes": ["Our DFT code projects the states on free atoms' orbitals, made orthogonal by Löwdin's method, and our own script averages over energy, so counts and shares are approximate.", "A shell's centre is the mean energy of the middle 80% of its filled states, over all its element's atoms, and its marks are the means around their 10% and 90% points. Its count includes its share of the bonds, so a formally empty shell has one too.", "What a shell has below the lowest energy that is counted, as in the 2s bands of N, O and F, is left out, so its count can be short.", "Energies are from the Fermi level, and states are counted down to −12 eV, or −17 for Ba 5p. A shell may have gaps between its marks, so its centre is a mean and needn't be a level. Weight in a distant band can pull a mark far out, and the centre too.", "The U lowers the filled states of the shell that it acts on and raises the empty ones, so these figures depend on its size.", "Densities of states are of both spins, and are converged to about 5%, except beside narrow peaks and in dips. Those at the Fermi level are averaged over about 0.1 eV, so beside a steep edge they take in its tail.", "The rest of the states lies in shells that aren't named, such as most elements' outer s, or in no orbital, as between the atoms. Most metals' empty p shells aren't projected on, so their neighbours' counts and shares take in part of that weight.", "The empty d shell of Ba is projected on for the shares, and not for the counts.", "The d shells of Ba and Yb are wide enough to take in part of the neighbours' states, so their weight in the filled states and at the Fermi level can be too high.", "These states are calculated without spin–orbit coupling, which would split Ba 5p and Yb 4f.", "The remaining notes are on the crystal's structure and ground state.", "r²SCAN binds trivalent Yb too weakly, by about 0.6 eV for each Yb atom beyond its usual error, and divalent YbCl₂ by 0.4, in our tests against measurement. It also puts Yb's filled 4f levels too high, which narrows the gap of a compound of divalent Yb or closes it.", "r²SCAN+U can choose the wrong magnetic order, or give one to a crystal that really has none."], "caution": "The crystal's structure or ground state is in some doubt; see the notes after the results.", "values": {"filled_shells": {"Ba 5p": {"electrons_per_atom": 5.9, "centre_eV": -10.59, "lower_mark_eV": -10.9, "upper_mark_eV": -9.6}, "Yb 5d": {"electrons_per_atom": 1.5, "centre_eV": -2.82, "lower_mark_eV": -7.8, "upper_mark_eV": -1.1}, "Yb 4f": {"electrons_per_atom": 12.9, "centre_eV": -2.07, "lower_mark_eV": -3.2, "upper_mark_eV": -0.9}, "Mn 3d": {"electrons_per_atom": 4.8, "centre_eV": -3.62, "lower_mark_eV": -5.1, "upper_mark_eV": -0.9}, "O 2p": {"electrons_per_atom": 5.1, "centre_eV": -2.09, "lower_mark_eV": -4.3, "upper_mark_eV": -0.4}}, "states_at_the_fermi_level_per_eV_per_atom": 0.16, "mean_states_per_eV_per_atom_in_ranges_from_the_fermi_level": {"−1.5 to 0 eV": 1.08, "−0.3 to 0 eV": 0.6, "0 to 0.3 eV": 0.22, "0 to 1.5 eV": 0.066}, "shares_at_the_fermi_level_percent": {"O 2p": 61, "Yb 4f": 31, "Mn 3d": 5, "Ba 5d": 1, "the rest": 2}, "states_at_the_fermi_level_per_eV_per_atom_of_its_element": {"Ba 5d": 0.008, "Yb 5d": 0.004, "Yb 4f": 1.0, "Mn 3d": 0.054, "O 2p": 0.16}}, "structure": {"cell": {"a": 5.783, "c": 28.255}, "sites": [["Ba", "6c", 0, 0, 0.1296], ["Ba", "6c", 0, 0, 0.2843], ["Yb", "3a", 0, 0, 0], ["Mn", "3b", 0, 0, 0.5], ["Mn", "6c", 0, 0, 0.4108], ["O", "18h", 0.1461, 0.8539, 0.4573], ["O", "18h", 0.158, 0.842, 0.623]], "relaxed_in": "r²SCAN+U (U = 1.7 eV on Mn)", "starting_structure": "a guess, made by putting other elements into another crystal's structure, and relaxing or resizing it with learned potentials"}, "ground_state": {"method": "r²SCAN+U", "program": "our DFT code", "energy_above_hull_meV_per_atom": 0, "magnetic_order": "ferrimagnetic"}, "notes_on_the_results": {"notes": ["Within 1.5 eV of the Fermi level the density of states, per eV and atom and averaged over about 0.1 eV, is highest (1.58) at −0.60 eV. It stays above half of that from −1.28 to −0.18 eV. Within 1.5 eV of the Fermi level it is lowest (0.000) at the upper end of that range.", "The remaining notes are on the crystal's structure and ground state.", "A distortion to a lower symmetry strains the crystal by up to 0.6% and shifts atoms by up to 0.10 Å, which is averaged out in the structure that is given.", "The electrons with a U may settle in several states, and this is the lowest that a search found in this cell.", "The crystal comes out as a metal with its U, which suits insulators: a U favours moments, and an order of charges or orbitals that would open a gap can be missed."]}, "run_times": {"this_property": ["Our DFT code, r²SCAN+U single point with density of states, 2 runs (40 atoms, 96 k-points, 588-point k-mesh for the density of states, spin-polarised): 19 min each on 16 vCPUs (Intel Xeon).", "Of these, the runs added for the analysis of the shells (methods run: r²SCAN+U) used 5.1 vCPU-hours.", "Of these, the runs added for the analysis of the Fermi level (methods run: r²SCAN+U) used 5.1 vCPU-hours.", "A calculation may also rest on runs that weren't added for it."]}}